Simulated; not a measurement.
{"formula": "CdC10N2H8Br2", "space_group": "Cmmm", "property": "Bader charges", "method": {"name": "r²SCAN+rVV10, with Bader's analysis of the density", "program": "our DFT code", "known_error": "In our tests on over 100 crystals, our DFT code's and VASP's mean charges of an element differed by 0.01 e in the median, and by about 0.3 e at most, in perchlorates, where our DFT code's match a calculation with all the electrons."}, "notes": ["Sites are numbered by element in the order of the structure's list, and are given only where an element's atoms differ by 0.05 e or more.", "A Bader charge is not an oxidation state: in a salt it's usually smaller, and in an alloy it also counts how the atoms share the space.", "Our own script averages the atoms' charges, and gives any maximum of the density on a bond between two like atoms of a non-metal or metalloid to those atoms.", "The remaining notes are on the crystal's structure and ground state.", "The gap in r²SCAN+rVV10 is typically 20 to 30% too narrow, by our tests."], "values": {"mean_charges_e": {"N": -1.33, "H": 0.09, "Cd": 1.15, "C": 0.21, "Br": -0.64}, "charges_of_unlike_sites_e": {"C1": -0.01, "C2": -0.02, "C3": 0.55}, "mean_basin_volumes_Å3": {"N": 14.0, "H": 5.8, "Cd": 16.0, "C": 11.2, "Br": 36.7}}, "structure": {"cell": {"a": 11.742, "b": 12.521, "c": 3.831}, "sites": [["N", "4g", 0.1985, 0, 0], ["H", "8p", 0.084, 0.3275, 0], ["H", "8p", 0.2064, 0.1639, 0], ["Cd", "2a", 0, 0, 0], ["C", "4g", 0.4371, 0, 0], ["C", "8p", 0.1252, 0.4048, 0], ["C", "8p", 0.2429, 0.4085, 0], ["Br", "4j", 0, 0.1617, 0.5]], "relaxed_in": "r²SCAN+rVV10", "starting_structure": "a measured one from the Crystallography Open Database"}, "ground_state": {"method": "r²SCAN+rVV10", "program": "our DFT code", "energy_above_hull_meV_per_atom": 193, "magnetic_order": "none"}, "run_times": {"this_property": ["Our DFT code, r²SCAN+rVV10 single point with Bader charges (23 atoms, 150 k-points): 11 s on 16 vCPUs (AMD EPYC)."]}}